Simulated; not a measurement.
{"formula": "Sr4Pt", "space_group": "Pm-3m", "property": "optical response and colour of a metal", "method": {"name": "r²SCAN", "program": "dft", "known_error": "In our tests on 21 metals, its reflectance near 633 nm missed the measured one by 4 percentage points in the median, but by 19 to 28 in copper, TiN and AuAl₂, and in an earlier test by 38 in VN."}, "notes": ["The spectrum is that of independent particles, without local fields or spin–orbit coupling. The free electrons' damping isn't calculated, but taken as 0.1 eV. The transitions between bands are smeared by 0.1 eV, and their lifetimes, which would smooth peaks and dips, are left out.", "A reflectance is a flat surface's at normal incidence, and the colour is that of its mirror reflection in daylight. They and ε are means over polarisations. The film is free-standing and has that mean ε, and the sunlight is AM1.5G. The sphere is far smaller than the wavelength, and a value for a range is a mean over photon energy. The dip is the lowest clear local minimum from 390 to 750 nm, and its place is only rough.", "The lowest plasmon is taken as the first energy at which ε₁ rises through zero with an ε₂ under 2, or under 5 if that zero is sharp. The strongest peak of energy loss can lie far higher."], "caution": "The crystal's structure or ground state is in some doubt; see the notes after the results.", "values": {"unscreened_plasma_energy_of_free_electrons_eV": 2.93, "lowest_plasmon_eV": 5.3, "interband_onset_eV": null, "reflectance_percent": {"450 nm": 27, "550 nm": 67, "633 nm": 69, "650 nm": 69}, "permittivity_at_633_nm": {"ε1": -8.6, "ε2": 6.9}, "dip_in_reflectance": {"wavelength_nm": 440, "reflectance_percent": 26}, "interband_ε2": {"0.5 eV": 26, "0.75 eV": 32, "1 eV": 29, "1.25 eV": 24, "1.5 eV": 17, "2 eV": 6.1, "3 eV": 4.3, "5 eV": 1.9}, "plasmonic_quality_−ε1/ε2_at_633_nm": 1.3, "colour_CIELAB": {"L*": 84, "a*": -7, "b*": 32, "C*": 33}, "sunlight_absorbed_by_an_opaque_piece_percent": 40, "daylight_through_a_10_nm_film_percent": 61, "absorption_of_a_small_sphere_in_water_um2_per_um3": {"400 to 700 nm": 50, "700 to 1350 nm": 6.8}, "mean_interband_ε2_from_800_to_2500_nm": 26}, "structure": {"cell": {"a": 6.059}, "sites": [["Sr", "1a", 0, 0, 0], ["Sr", "3c", 0, 0.5, 0.5], ["Pt", "1b", 0.5, 0.5, 0.5]], "relaxed_in": "r²SCAN", "starting_structure": "a calculated one from the Alexandria database"}, "ground_state": {"method": "r²SCAN", "program": "dft", "energy_above_hull_meV_per_atom": 26, "magnetic_order": "none"}, "notes_on_the_results": {"notes": ["The mean ε₁ first rises through zero at 0.62 eV, but with an ε₂ of 28 that is too damped to count as a plasmon. The lowest zero that is sharp, or has little loss, is the plasmon at 5.30 eV.", "Up to 8 eV, the mean ε₂ of the transitions between bands has local peaks of 36 at 0.8 eV and 5.0 at 3.7 eV. It is already over 1 at 0.3 eV, the lowest energy that is looked at, so no onset is given. A clear window, in which it stays under 1 just above the plasmon, is looked for only where the plasmon lies under 5 eV.", "Between 0.5 and 5 eV, a small sphere of it in water absorbs with its most prominent peak at 4.09 eV, where its cross-section for each volume is 129 μm² per μm³ and ε is −2.0 + 2.5i. The sphere's plasmon needs ε₁ near −3.5 and a small ε₂.", "The remaining notes are on the crystal's structure and ground state.", "The crystal lies 26 meV per atom above another structure of this formula, one from Alexandria in space group Cmce."]}, "run_times": {"this_property": ["r²SCAN single point with independent-particle optics (5 atoms, 7×7×7 k-mesh, 113 bands, k·p interpolation between the k-points): 41 s on 4 vCPUs (Intel Xeon)."]}}